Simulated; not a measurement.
{"formula": "Mg2Sn", "space_group": "Fm-3m", "property": "relaxed structure and ground state", "method": {"name": "B3LYP", "program": "dft", "in_general": "The crystal is relaxed with density functional theory in a plane-wave PAW code, using B3LYP, a hybrid functional that was fitted to molecules, with a fifth of exact exchange, with spin. DFT starts from a learned potential's guess (PET-MAD or PET-OMat) where that lies near the starting structure, and from the starting structure too where the guess goes far. A few collinear magnetic orders are tried wherever a moment survives, and the relaxation keeps the starting symmetry unless such an order lowers it. All this is at 0 K, for perfectly ordered crystals, without zero-point energy, spin–orbit coupling, a Hubbard U or long-range dispersion forces. Here r²SCAN relaxes each crystal first and searches its magnetic orders. B3LYP then relaxes it again on a coarser k-mesh, and its energy is corrected to the usual mesh by the change that r²SCAN shows between the two. In HSE06, where we tested it, that leaves an error of about 2 meV per atom in an insulator, and up to 20 in a metal. Where both functionals give a crystal no moments and a gap of over 0.15 eV, and r²SCAN shows that the coarser mesh displaces its structure, that is corrected in the same way."}, "values": {"volume_Å3_per_atom": 26.25, "density_g_per_cm3": 3.53, "formation_energy_eV_per_atom": -0.313, "band_gap_eV": 0.55, "least_direct_gap_eV": 2.31, "magnetic_order": "none"}, "structure": {"cell": {"a": 6.804}, "sites": [["Mg", "8c", 0.25, 0.25, 0.25], ["Sn", "4a", 0, 0, 0]], "relaxed_in": "B3LYP", "starting_structure": "a measured one from the Crystallography Open Database", "before_relaxation": {"space_group": "Fm-3m", "cell": {"a": 6.759}, "sites": [["Mg", "8c", 0.25, 0.25, 0.25], ["Sn", "4a", 0, 0, 0]]}}, "measured": ["Measured at an unlisted temperature: a = 6.759 Å (Brauer and Tiesler, Zeitschrift für anorganische und allgemeine Chemie 262, 319, 1950; COD 1537878). The relaxed volume is 2.0% larger."], "notes_on_the_results": {"notes": ["Relaxed Mg₂Sn: space group Fm-3m, 3 atoms in the primitive cell, 26.25 Å³ per atom, 3.53 g/cm³", "Neighbours: Mg has 4 Sn at 2.95 Å and 6 Mg at 3.40 Å. Sn has 8 Mg at 2.95 Å [cube].", "Formation energy: −0.313 eV per atom, from hcp Mg (space group P6_3/mmc) and grey Sn (space group Fd-3m).", "Magnetism: no moments.", "r²SCAN had relaxed the crystal to 25.75 Å³ per atom.", "Band gap (B3LYP): 0.55 eV, indirect, from Γ to X. The least direct gap is 2.31 eV, at L. On this structure r²SCAN's gap is 0.16 eV, and its least direct gap is 1.90 eV."]}, "run_times": {"this_calculation": ["r²SCAN single point, 6 runs (3 atoms): from 1 s (6×6×6 k-mesh, light settings) to 2 s (8×8×8 k-mesh) on 4 vCPUs, summing to 10 s.", "r²SCAN relaxation (3 atoms, 6×6×6 k-mesh, 3 steps): 3 s on 4 vCPUs (Intel Xeon).", "B3LYP relaxation (3 atoms, 5×5×5 k-mesh, 4 steps): 23 s on 16 vCPUs (AMD EPYC).", "r²SCAN single point with band energies, 4 runs (3 atoms, 7×7×7 k-mesh): from 2 s (bands at 30 k-points) to 4 s (bands at 68 k-points) on 4 vCPUs (AMD EPYC), summing to 11 s.", "B3LYP single point (3 atoms, 6×6×6 k-mesh): 5 s on 16 vCPUs (AMD EPYC).", "B3LYP single point with band energies (3 atoms, 6×6×6 k-mesh, bands at 2 k-points): 10 s on 16 vCPUs (AMD EPYC).", "Together these used 12 vCPU-minutes."]}}